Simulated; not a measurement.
{"formula": "Rb2SbB3O8", "space_group": "P2_1/c", "property": "point defect", "of": {"defect": "interstitial Sb"}, "method": {"name": "r²SCAN supercell at one k-point, searched from several starting structures in PBEsol, corrected for its size, and set against HSE06's band edges", "program": "VASP 6.6.1, with our DFT code for the band edges and the permittivity, and pydefect 0.10.1 for the correction"}, "notes": ["Charges from +3 to −1 were calculated, in a supercell of 112 atoms whose images lie 11.5 Å apart. There, at one mean-value k-point, away from Γ, VASP relaxed 19 defect structures with PBEsol, and then, with r²SCAN, the best at each charge that the defect held. A relaxation stops, often at its first step in the second functional, once it is predicted to gain under 4 meV more in the first or 8 meV in the second, and that gain is counted. One that runs out of steps may have up to 50 meV left. The size correction (after Kumagai and Oba) uses a static permittivity of 6.2 to 7.1 by axis.", "The remaining notes are on the crystal's structure and ground state.", "The gap in r²SCAN is typically 20 to 30% too narrow, by our tests."], "caution": "Some of these results are doubtful; see the notes after them.", "values": {"stable_charges": null, "transition_levels": null, "formation_energy_with_fermi_level_at_valence_band_top_eV": null, "formation_energy_with_fermi_level_in_mid_gap_eV": null}, "structure": {"cell": {"a": 5.97, "b": 11.368, "c": 11.376, "beta": 103.67}, "sites": [["Rb", "4e", 0.2103, 0.0995, 0.416], ["Rb", "4e", 0.2504, 0.0977, 0.0175], ["Sb", "4e", 0.3695, 0.6902, 0.7193], ["B", "4e", 0.0989, 0.1666, 0.7073], ["B", "4e", 0.2423, 0.7405, 0.4468], ["B", "4e", 0.3332, 0.5237, 0.2046], ["O", "4e", 0.0155, 0.736, 0.9015], ["O", "4e", 0.0479, 0.6526, 0.7068], ["O", "4e", 0.1507, 0.0499, 0.6631], ["O", "4e", 0.2907, 0.641, 0.1806], ["O", "4e", 0.3094, 0.2276, 0.7701], ["O", "4e", 0.3078, 0.6614, 0.5416], ["O", "4e", 0.4159, 0.7153, 0.8979], ["O", "4e", 0.4506, 0.5175, 0.7403]], "relaxed_in": "r²SCAN", "starting_structure": "a measured one from the Crystallography Open Database"}, "ground_state": {"method": "r²SCAN", "program": "our DFT code", "energy_above_hull_meV_per_atom": 0, "magnetic_order": "none"}, "notes_on_the_results": {"notes": ["The band edges are HSE06's, by our DFT code, 5.7 eV apart. Aligned by the mean electrostatic potential, HSE06's valence-band top lies 0.85 eV below r²SCAN's, and its conduction-band bottom 0.36 eV above r²SCAN's, whose gap is 4.46 eV with the supercell's settings. These values leave out spin–orbit coupling, which hardly changes the ground state's gap. Unless it is said below, a deep level stays put while those edges move, so its depth changes by that edge's shift.", "The defect's levels aren't settled, since at a charge of +3 and +1 a run didn't finish or didn't settle.", "The study goes on without counting those runs of the defect, so none of the numbers below is settled. As the Fermi level rises through the gap, the defect's charge goes from +3 to +2, then +1, then 0, then −1. (+3/+2) lies 2.00 eV above the valence-band top and 3.67 eV below the conduction-band bottom. (+2/+1) lies 2.64 eV above the valence-band top and 3.03 eV below the conduction-band bottom. (+1/0) lies 3.84 eV above the valence-band top and 1.83 eV below the conduction-band bottom. (0/−1) lies 3.88 eV above the valence-band top and 1.79 eV below the conduction-band bottom.", "At a charge of +3, it has 5 O at 2.03 to 2.34 Å, and one Rb atom has moved 2.3 Å away from it. At a charge of +2, with one unpaired electron and 78% of the atoms' spin on one Sb and three O, it has 3 O at 2.01 to 2.12 Å, and one Rb atom has moved 2.3 Å away from it. At a charge of +1, it has 3 O at 2.16 to 2.47 Å, and one Rb atom has moved 2.3 Å away from it. At a charge of 0, with one unpaired electron and 62% of the atoms' spin on one Sb, it has 1 O at 2.05 Å, and one O atom has moved 1.6 Å off its site. At a charge of −1, it has 1 O at 2.15 Å and 1 B at 2.40 Å, and one O atom has moved 1.5 Å away from it.", "Formation energy, not settled: 4.03 eV with the Fermi level in mid-gap (−3.44 eV at the valence-band top and 3.25 eV at the conduction-band bottom), under the conditions of growth that favour the defect most, with a chemical potential, counted from the element at 0 K, of −0.29 eV for Sb, in equilibrium with solid Rb₂B₄O₇ from the Materials Project, solid Sb₂O₃ from the Materials Project and solid RbSb₃O₅ (structure by analogy). Under the conditions that favour it least, it costs 2.80 eV more. Where the energy is below zero, the defect would form until it had moved the Fermi level.", "At a charge of +2 the defect can capture an electron from the conduction-band bottom, which frees 3.03 eV. Its luminescence isn't settled, since its levels aren't, so these numbers are only for information. The atoms then rearrange, by 44.0 amu^½ Å in mass-weighted distance, and give 0.58 eV to phonons, so the emission peaks at 2.45 eV. Of that relaxation, 0.40 eV is the correction for the cell's size, mostly for the ions' polarisation beyond it. The motion and its forces are only those within the cell. An atom moves by 1.5 Å or more, so that distance is too long if a like site lies nearer. By the forces that set off that motion, the phonons' mean energy is 196 meV, and so the Huang–Rhys factor is 3.0. That makes the band 0.79 eV wide at half its height in the cold, and 0.80 eV at 300 K. The two states' parabolas cross 2.6 eV up, which is the classical barrier to capture without light. Any error in HSE06's gap passes into these energies.", "At a charge of +3 and +1 at least one starting structure didn't settle, or rearranged the whole cell, and is left out. The search stops at a charge of +3, though the defect has more electrons to lose. So a level may be missing, and the formation energy too high where the Fermi level is low.", "Each charge's spin was chosen at a k-point that splits degenerate levels, and in PBEsol unless another came close there, so a higher one may be the true one. Only its likeliest places were calculated, so a lower one may have been missed. At a charge of +3, +2 and +1 it has pushed one Rb so far that it may have taken that atom's site, and left that atom as the interstitial. The two may then cost less apart. Only the nearest neighbours are listed, so longer bonds may be left out."], "on_the_method": {"known_error": "This sort of defect wasn't checked systematically, but donors' levels deeper than 0.1 eV were 0.4 eV from measured ones on average, and anion vacancies' 0.6 eV; formation energies were 0.5 eV off for Schottky and Frenkel pairs, nearly all in halides, and a like calculation of neutral oxygen vacancies was 0.8 eV off."}}, "run_times": {"this_property": ["Our DFT code, r²SCAN single point (56 atoms, 16 k-points): 12 s on 16 vCPUs (Intel Xeon).", "Our DFT code, HSE06 single point with band energies (56 atoms, 8 k-points, bands at 1 k-point): 4.4 min on 32 vCPUs (Intel Xeon).", "Our DFT code, r²SCAN single point with band energies (56 atoms, 36 k-points, bands at 4 k-points): 16 s on 16 vCPUs (Intel Xeon).", "Our DFT code, r²SCAN DFPT Γ-point phonons, permittivity and Born charges with their ground state (56 atoms, 16 k-points, further k-points of its own for the field's response): 2.1 min on 16 vCPUs (AMD EPYC).", "pydefect, finite-size charge corrections, 26 runs: 2 to 3 s each on 4 vCPUs, summing to 63 s.", "Its runs, timed or not, include those on the perfect crystal, and any on an element, but not those behind its hull of competing phases."]}}